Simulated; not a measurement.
{"series": "The cleavage of L1₂ Cu3Pd", "what_changes": "the plane", "about": "These values are gathered from the members' own records, and the series may have further members that aren't given here. A pair of members is compared in the methods that have both. The methods disagree on it if two put it in opposite orders, each by more than any stated margin, and it's otherwise too close to tell if one is within that margin. Signs are counted likewise. A percentage is null where the mean size is within the margin. Agreement between methods doesn't show that they're right.", "quantities": [{"quantity": "the lowest relaxed work of separation, in J/m²", "methods_and_checks": ["The work of separation is the energy to part the crystal at a cut, per unit area, and so is the sum of the two new faces' energies. The rigid one moves the two sides apart with no atom relaxed, and the traction is its slope with the opening. r²SCAN relaxed a member in VASP 6.6.1 (a patched build), and any other functional is a single point on its structures, strained to its own lattice but for HSE06 and r²SCAN+rVV10. The main method missed its check against published measurements, most of them taken from abstracts or at second hand: Griffith's toughness was off by 64% (1.3 MPa√m) at the median of 12 measured planes of metallic crystals, and too low in 9, as plastic flow adds to the real one, and the order was right in 60% of the pairs whose measurements differ by over 30%. The plane of lowest toughness was one that is seen to cleave most readily in 36 of 47 crystals."], "members": [{"member": "(1 0 0)", "r2SCAN": 3.47, "PBEsol": 3.72, "RPBE": 2.53, "r2SCAN+rVV10": 4.09}, {"member": "(1 1 1)", "r2SCAN": 3.01, "PBEsol": 3.23, "RPBE": 2.15, "r2SCAN+rVV10": 3.62}], "agreement": {"margin": 0.03, "all methods": {"on_each_member's_sign": {"agree": 2, "disagree": 0}, "on_each_pair's_order": {"agree": 1, "disagree": 0}}, "PBEsol against r2SCAN": {"on_each_member's_sign": {"agree": 2, "disagree": 0}, "on_each_pair's_order": {"agree": 1, "disagree": 0}, "mean_difference": 0.235, "mean_absolute_difference_as_percent_of_the_mean_size": 7.3, "mean_absolute_difference_in_changes_between_members_as_percent_of_their_mean_size": 6.5}, "RPBE against r2SCAN": {"on_each_member's_sign": {"agree": 2, "disagree": 0}, "on_each_pair's_order": {"agree": 1, "disagree": 0}, "mean_difference": -0.9, "mean_absolute_difference_as_percent_of_the_mean_size": 27.8, "mean_absolute_difference_in_changes_between_members_as_percent_of_their_mean_size": 17.4}, "r2SCAN+rVV10 against r2SCAN": {"on_each_member's_sign": {"agree": 2, "disagree": 0}, "on_each_pair's_order": {"agree": 1, "disagree": 0}, "mean_difference": 0.615, "mean_absolute_difference_as_percent_of_the_mean_size": 19.0, "mean_absolute_difference_in_changes_between_members_as_percent_of_their_mean_size": 2.2}}}, {"quantity": "the rigid work of separation, in J/m²", "methods_and_checks": ["The work of separation is the energy to part the crystal at a cut, per unit area, and so is the sum of the two new faces' energies. The rigid one moves the two sides apart with no atom relaxed, and the traction is its slope with the opening. r²SCAN relaxed a member in VASP 6.6.1 (a patched build), and any other functional is a single point on its structures, strained to its own lattice but for HSE06 and r²SCAN+rVV10. The main method missed its check against published measurements, most of them taken from abstracts or at second hand: Griffith's toughness was off by 64% (1.3 MPa√m) at the median of 12 measured planes of metallic crystals, and too low in 9, as plastic flow adds to the real one, and the order was right in 60% of the pairs whose measurements differ by over 30%. The plane of lowest toughness was one that is seen to cleave most readily in 36 of 47 crystals."], "members": [{"member": "(1 0 0)", "r2SCAN": 3.53, "PBEsol": 3.76, "RPBE": 2.57, "r2SCAN+rVV10": 4.15}, {"member": "(1 1 1)", "r2SCAN": 3.04, "PBEsol": 3.26, "RPBE": 2.17, "r2SCAN+rVV10": 3.66}], "agreement": {"margin": 0.03, "all methods": {"on_each_member's_sign": {"agree": 2, "disagree": 0}, "on_each_pair's_order": {"agree": 1, "disagree": 0}}, "PBEsol against r2SCAN": {"on_each_member's_sign": {"agree": 2, "disagree": 0}, "on_each_pair's_order": {"agree": 1, "disagree": 0}, "mean_difference": 0.225, "mean_absolute_difference_as_percent_of_the_mean_size": 6.8, "mean_absolute_difference_in_changes_between_members_as_percent_of_their_mean_size": 2.0}, "RPBE against r2SCAN": {"on_each_member's_sign": {"agree": 2, "disagree": 0}, "on_each_pair's_order": {"agree": 1, "disagree": 0}, "mean_difference": -0.915, "mean_absolute_difference_as_percent_of_the_mean_size": 27.9, "mean_absolute_difference_in_changes_between_members_as_percent_of_their_mean_size": 18.4}, "r2SCAN+rVV10 against r2SCAN": {"on_each_member's_sign": {"agree": 2, "disagree": 0}, "on_each_pair's_order": {"agree": 1, "disagree": 0}, "mean_difference": 0.62, "mean_absolute_difference_as_percent_of_the_mean_size": 18.9, "mean_absolute_difference_in_changes_between_members_as_percent_of_their_mean_size": 0.0}}}, {"quantity": "the peak of the rigid traction, in GPa", "methods_and_checks": ["The work of separation is the energy to part the crystal at a cut, per unit area, and so is the sum of the two new faces' energies. The rigid one moves the two sides apart with no atom relaxed, and the traction is its slope with the opening. r²SCAN relaxed a member in VASP 6.6.1 (a patched build), and any other functional is a single point on its structures, strained to its own lattice but for HSE06 and r²SCAN+rVV10. The main method missed its check against published measurements, most of them taken from abstracts or at second hand: Griffith's toughness was off by 64% (1.3 MPa√m) at the median of 12 measured planes of metallic crystals, and too low in 9, as plastic flow adds to the real one, and the order was right in 60% of the pairs whose measurements differ by over 30%. The plane of lowest toughness was one that is seen to cleave most readily in 36 of 47 crystals."], "members": [{"member": "(1 0 0)", "r2SCAN": 23.5, "PBEsol": 25.7, "RPBE": 18.6, "r2SCAN+rVV10": 25.4}, {"member": "(1 1 1)", "r2SCAN": 22.0, "PBEsol": 24.0, "RPBE": 17.5, "r2SCAN+rVV10": 23.9}], "agreement": {"margin": 0.3, "all methods": {"on_each_member's_sign": {"agree": 2, "disagree": 0}, "on_each_pair's_order": {"agree": 1, "disagree": 0}}, "PBEsol against r2SCAN": {"on_each_member's_sign": {"agree": 2, "disagree": 0}, "on_each_pair's_order": {"agree": 1, "disagree": 0}, "mean_difference": 2.1, "mean_absolute_difference_as_percent_of_the_mean_size": 9.2, "mean_absolute_difference_in_changes_between_members_as_percent_of_their_mean_size": 13.3}, "RPBE against r2SCAN": {"on_each_member's_sign": {"agree": 2, "disagree": 0}, "on_each_pair's_order": {"agree": 1, "disagree": 0}, "mean_difference": -4.7, "mean_absolute_difference_as_percent_of_the_mean_size": 20.7, "mean_absolute_difference_in_changes_between_members_as_percent_of_their_mean_size": 26.7}, "r2SCAN+rVV10 against r2SCAN": {"on_each_member's_sign": {"agree": 2, "disagree": 0}, "on_each_pair's_order": {"agree": 1, "disagree": 0}, "mean_difference": 1.9, "mean_absolute_difference_as_percent_of_the_mean_size": 8.4, "mean_absolute_difference_in_changes_between_members_as_percent_of_their_mean_size": 0.0}}}, {"quantity": "Griffith's toughness at its least, in MPa√m", "methods_and_checks": ["The work of separation is the energy to part the crystal at a cut, per unit area, and so is the sum of the two new faces' energies. The rigid one moves the two sides apart with no atom relaxed, and the traction is its slope with the opening. r²SCAN relaxed a member in VASP 6.6.1 (a patched build), and any other functional is a single point on its structures, strained to its own lattice but for HSE06 and r²SCAN+rVV10. The main method missed its check against published measurements, most of them taken from abstracts or at second hand: Griffith's toughness was off by 64% (1.3 MPa√m) at the median of 12 measured planes of metallic crystals, and too low in 9, as plastic flow adds to the real one, and the order was right in 60% of the pairs whose measurements differ by over 30%. The plane of lowest toughness was one that is seen to cleave most readily in 36 of 47 crystals."], "members": [{"member": "(1 0 0)", "r2SCAN": 0.72}, {"member": "(1 1 1)", "r2SCAN": 0.72}]}]}